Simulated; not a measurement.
{"formula": "PtCu3Au2", "space_group": "Cmmm", "property": "Bader charges", "method": {"name": "r²SCAN, with Bader's analysis of the density", "program": "our DFT code", "known_error": "In our tests on over 100 crystals, our DFT code's and VASP's mean charges of an element differed by 0.01 e in the median, and by about 0.3 e at most, in perchlorates, where our DFT code's match a calculation with all the electrons."}, "notes": ["A Bader charge is not an oxidation state: in a salt it's usually smaller, and in an alloy it also counts how the atoms share the space.", "Our own script averages the atoms' charges, and gives any maximum of the density on a bond between two like atoms of a non-metal or metalloid to those atoms.", "Electrons between the atoms, as in an electride, count as an atom's unless the density has a maximum there.", "The values leave out spin–orbit coupling."], "structure": {"cell": {"a": 4.003, "b": 12, "c": 7.054}, "sites": [["Pt", "4i", 0, 0.1677, 0], ["Cu", "4k", 0, 0, 0.244], ["Cu", "8n", 0, 0.3315, 0.2439], ["Au", "2b", 0.5, 0, 0], ["Au", "2c", 0.5, 0, 0.5], ["Au", "4j", 0, 0.1661, 0.5]], "relaxed_in": "r²SCAN", "starting_structure": "a calculated one from the Alexandria database"}, "values": {"mean_charges_e": {"Pt": -0.47, "Cu": 0.37, "Au": -0.33}, "mean_basin_volumes_Å3": {"Pt": 17.5, "Cu": 10.6, "Au": 17.7}}, "ground_state": {"method": "r²SCAN", "program": "our DFT code", "energy_above_hull_meV_per_atom": 0, "magnetic_order": "none"}, "run_times": {"this_property": ["Our DFT code, r²SCAN single point with Bader charges (12 atoms, 540 k-points): 14 s on 16 vCPUs (AMD EPYC)."]}}